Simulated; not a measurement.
{"formula": "AgPtF6", "space_group": "P-1", "property": "orbital make-up of the electronic states", "method": {"name": "r²SCAN, with Löwdin's projections of the states", "program": "our DFT code", "known_error": "In our tests on 61 crystals, our DFT code and VASP agreed within 0.05 eV on a centre and 1 point on a share nine times in ten, but another choice of orbitals often changes a share by 10 to 60% of itself, and typically moves a centre by 0.1 eV, or by 0.3 for an early metal's d and 0.7 for a metal's p."}, "notes": ["Our DFT code projects the states on free atoms' orbitals, made orthogonal by Löwdin's method, and our own script averages over energy, so counts and shares are approximate.", "A shell's centre is the mean energy of the middle 80% of its filled states, over all its element's atoms, and its marks are the means around their 10% and 90% points. Its count includes its share of the bonds, so a formally empty shell has one too.", "What a shell has below the lowest energy that is counted, as in the 2s bands of N, O and F, is left out, so its count can be short.", "Energies are from the valence-band top, and states are counted down to −12 eV. A shell may have gaps between its marks, so its centre is a mean and needn't be a level. Weight in a distant band can pull a mark far out, and the centre too.", "The shares of the highest filled and the lowest empty state are means over any states that are degenerate with them. Those within 0.3 eV can differ, since a flatter band nearby can outweigh that state.", "The rest of the states lies in shells that aren't named, such as most elements' outer s, or in no orbital, as between the atoms. Most metals' empty p shells aren't projected on, so their neighbours' counts and shares take in part of that weight.", "These states are calculated without spin–orbit coupling, which would split Pt 5d, and could mix or swap the make-up of the band edges.", "The remaining notes are on the crystal's structure and ground state.", "The ground state's two gaps alone don't show whether spin–orbit coupling has inverted the bands.", "r²SCAN can choose the wrong magnetic order, or give one to a crystal that really has none."], "caution": "The crystal's structure or ground state is in some doubt; see the notes after the results.", "values": {"filled_shells": {"Ag 4d": {"electrons_per_atom": 9.4, "centre_eV": -2.33, "lower_mark_eV": -4.8, "upper_mark_eV": -0.9}, "Pt 5d": {"electrons_per_atom": 7.3, "centre_eV": -3.67, "lower_mark_eV": -7.0, "upper_mark_eV": -0.4}, "F 2p": {"electrons_per_atom": 5.5, "centre_eV": -3.84, "lower_mark_eV": -6.4, "upper_mark_eV": -1.3}}, "shares_within_0.3_eV_of_the_valence_band_top_percent": {"F 2p": 44, "Pt 5d": 33, "Ag 4d": 21, "the rest": 2}, "shares_within_0.3_eV_of_the_conduction_band_bottom_percent": {"Ag 4d": 49, "F 2p": 35, "Pt 5d": 13, "the rest": 2}, "shares_of_the_highest_filled_state_percent": {"F 2p": 43, "Pt 5d": 32, "Ag 4d": 23, "the rest": 2}, "shares_of_the_lowest_empty_state_percent": {"Ag 4d": 58, "F 2p": 33, "Pt 5d": 6, "the rest": 3}, "other_spins_edge_below_the_valence_band_top_eV": 0.14, "other_spins_edge_above_the_conduction_band_bottom_eV": 2.33, "top_and_bottom_have_opposite_spins": false}, "structure": {"cell": {"a": 5.01, "b": 5.062, "c": 10.192, "alpha": 77.09, "beta": 77.51, "gamma": 60.75}, "sites": [["Ag", "1a", 0, 0, 0], ["Ag", "1h", 0.5, 0.5, 0.5], ["Pt", "2i", 0.2017, 0.2872, 0.2497], ["F", "2i", 0.0791, 0.6649, 0.8676], ["F", "2i", 0.1353, 0.4329, 0.634], ["F", "2i", 0.1519, 0.9534, 0.3623], ["F", "2i", 0.2661, 0.6234, 0.1366], ["F", "2i", 0.4665, 0.9829, 0.8657], ["F", "2i", 0.4905, 0.228, 0.3666]], "relaxed_in": "r²SCAN", "starting_structure": "a calculated one from the Materials Cloud three-dimensional crystals database, as copied in the data set Massive Atomic Diversity"}, "ground_state": {"method": "r²SCAN", "program": "our DFT code", "energy_above_hull_meV_per_atom": 0, "magnetic_order": "ferromagnetic"}, "notes_on_the_results": {"notes": ["The remaining notes are on the crystal's structure and ground state.", "Without a U, the gap in r²SCAN of a compound with moments on an open d shell can be several times too narrow."]}, "run_times": {"this_property": ["Our DFT code, r²SCAN single point with density of states (16 atoms, 147 k-points, 1,014-point k-mesh for the density of states, spin-polarised): 92 s on 16 vCPUs (AMD EPYC)."]}}